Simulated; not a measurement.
{"formula": "LuNbO4", "space_group": "C2/c", "property": "point defect", "of": {"defect": "Cl on O's site", "site": ["O", "8f", 0.1651, 0.2881, 0.6631]}, "method": {"name": "HSE06 supercell at one k-point, with the atoms held where r²SCAN left them after a search in PBEsol, and corrected for its size", "program": "VASP 6.6.1, with our DFT code for the band gap and the permittivities, and pydefect 0.10.1 for the correction", "known_error": "Twenty donors' levels were 0.13 eV from measured ones on average, but the eight deeper than 0.1 eV were 0.3 off and the worst 1.2."}, "notes": ["VASP then ran HSE06 on six of the defect's structures and on the perfect cell, with the atoms held. Those are the states that were stable in r²SCAN or might become so, and the hybrid hasn't tested any other charge. The valence-band top is the perfect cell's highest level, moved by r²SCAN's step from its k-point to the true top, and the gap of 5.2 eV is HSE06's by our DFT code.", "Only the nearest neighbours are listed, so longer bonds may be left out.", "The remaining notes are on the crystal's structure and ground state.", "In a wide-gap oxide of Ti, V, Nb, Ta, Mo or W, the gap in r²SCAN is typically 0 to 15% below the measured edge of absorption, by our tests."], "caution": "Some of these results are doubtful; see the notes after them.", "structure": {"cell": {"a": 7.014, "b": 10.833, "c": 5.054, "beta": 132.17}, "sites": [["Lu", "4e", 0, 0.1282, 0.25], ["Nb", "4e", 0, 0.6097, 0.25], ["O", "8f", 0.1651, 0.2881, 0.6631], ["O", "8f", 0.2499, 0.0324, 0.793]], "relaxed_in": "r²SCAN", "starting_structure": "a calculated one from the Materials Project"}, "values": {"host_band_gap_eV": 5.23, "stable_charges": [1, 0, -1], "further_charges_may_be_stable": true, "transition_levels": [{"charges": "+1/0", "above_valence_band_eV": 3.9, "below_conduction_band_eV": 1.32}, {"charges": "0/-1", "above_valence_band_eV": 3.96, "below_conduction_band_eV": 1.27}]}, "ground_state": {"method": "r²SCAN", "program": "our DFT code", "energy_above_hull_meV_per_atom": 0, "magnetic_order": "none"}, "notes_on_the_results": {"notes": ["Charges from +1 to −3 were calculated, in a supercell of 60 atoms whose images lie 9.7 Å apart. There, at one mean-value k-point, away from Γ, VASP relaxed 17 defect structures with PBEsol, and then, with r²SCAN, the best at each charge that the defect held. A relaxation stops, often at its first step in the second functional, once it is predicted to gain under 4 meV more in the first or 8 meV in the second, and that gain is counted. One that runs out of steps may have up to 50 meV left. The size correction (after Kumagai and Oba) uses a static permittivity of 14 to 30 by axis. Of two sites it is on the one that is lowest at a charge of +1, by 0.06 eV in PBEsol. Its other charges were started only there, and on another site its levels may differ.", "The study in r²SCAN has these doubts. A charge more negative than −1 would be unusual for this defect, and isn't counted. Its last electrons may be trapped on the host's atoms beside it. By this method an electron also traps itself in the perfect crystal, by 0.65 eV, so no more than the rest of its depth binds it to the defect. Whether a charge more negative than −1 is stable isn't known, since that turns on an energy that this method can't give. The hybrid ran only on its structures, so a level beside a charge of −2 isn't settled here either.", "A charge of −3 isn't counted, since its last carriers may belong to the host, and stay near the defect only in so small a cell. But it may be a real state of the defect.", "As the Fermi level rises through the gap, the defect's charge seems to go from +1 to 0, then −1, then −2, then −3. (+1/0) lies 3.90 eV above the valence-band top and 1.32 eV below the conduction-band bottom. (0/−1) lies 3.96 eV above the valence-band top and 1.27 eV below the conduction-band bottom. (−1/−2) isn't settled, and came out 4.47 eV above the valence-band top and 0.76 eV below the conduction-band bottom. (−2/−3) isn't settled, and came out 4.84 eV above the valence-band top and 0.38 eV below the conduction-band bottom.", "Counting from the valence-band top, the study from r²SCAN's energies, in the same gap, has (+1/0) at 3.86 eV; (0/−1) unsettled at 4.05 eV; (−1/−2) at 4.39 eV. That study's energy at a charge of 0 isn't plain r²SCAN's, whose self-interaction tends to spread a carrier. The trapped electron's energy is taken from its orbital, as calculated in the same structure without that carrier. Not all of that study's levels are settled.", "At a charge of +1, it has 2 Nb at 2.37 to 2.84 Å, 2 Lu at 2.54 to 2.57 Å and 6 O at 2.72 to 2.81 Å, where O had 2 Nb at 1.86 to 2.95 Å, 2 Lu at 2.27 to 2.33 Å and 6 O at 2.69 to 2.87 Å. At a charge of 0, with one unpaired electron and 60% of the atoms' spin on one Nb, it has 2 Nb at 2.39 to 2.86 Å, 2 Lu at 2.55 Å and 6 O at 2.74 to 2.83 Å, where O had 2 Nb at 1.86 to 2.95 Å, 2 Lu at 2.27 to 2.33 Å and 6 O at 2.69 to 2.87 Å. At a charge of −1, it has 2 Nb at 2.45 to 2.86 Å, 2 Lu at 2.56 to 2.59 Å and 7 O at 2.74 to 2.92 Å, where O had 2 Nb at 1.86 to 2.95 Å, 2 Lu at 2.27 to 2.33 Å and 7 O at 2.69 to 2.98 Å, and one Nb atom has moved 0.7 Å away from the defect's site. At a charge of −2, with one unpaired electron and 77% of the atoms' spin on two Nb, it has 2 Nb at 2.44 to 2.86 Å, 2 Lu at 2.56 to 2.59 Å and 7 O at 2.76 to 2.95 Å, where O had 2 Nb at 1.86 to 2.95 Å, 2 Lu at 2.27 to 2.33 Å and 7 O at 2.69 to 2.98 Å, and one Nb atom has moved 0.7 Å away from the defect's site. At a charge of −3, it has 2 Nb at 2.44 to 2.85 Å, 2 Lu at 2.56 to 2.60 Å and 7 O at 2.78 to 2.96 Å, where O had 2 Nb at 1.86 to 2.95 Å, 2 Lu at 2.27 to 2.33 Å and 7 O at 2.69 to 2.98 Å, and one Nb atom has moved 0.7 Å away from the defect's site.", "At a charge of −3, HSE06 leaves a force of 1.0 eV/Å, net of any in the perfect cell, on an atom, so that state might gain up to some tenths of an eV by relaxing. With self-interaction taken out, the study in r²SCAN traps an electron 1.37 eV from the conduction-band bottom, at a charge of 0. Methods can differ by half an eV or more on such a carrier, even on one structure.", "The charge 0 is stable by only 0.03 eV, which is within this method's error, so it may not be stable at all. In such a compound of Nb, HSE06's gap may be too wide as well as too narrow, and the levels' depths err with it."]}, "run_times": {"this_property": ["Our DFT code, r²SCAN single point (12 atoms, 75 k-points): 7 s on 4 vCPUs (AMD EPYC).", "Our DFT code, HSE06 single point with band energies (12 atoms, 45 k-points, bands at 6 k-points): 54 s on 16 vCPUs (AMD EPYC).", "Our DFT code, r²SCAN single point with band energies (12 atoms, 128 k-points, bands at 4 k-points): 8 s on 4 vCPUs (AMD EPYC).", "Our DFT code, r²SCAN DFPT Γ-point phonons, permittivity and Born charges with their ground state (12 atoms, 75 k-points, further k-points of its own for the field's response): 22 s on 16 vCPUs (AMD EPYC).", "pydefect, finite-size charge corrections, 25 runs: 2 to 3 s each on 4 vCPUs, summing to 57 s.", "Its runs, timed or not, include those on the perfect crystal, and the semilocal search for the defect's structures."]}}